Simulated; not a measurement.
{"formula": "AcFeIO6", "space_group": "P312", "property": "band gap", "method": {"name": "HSE06, without phonons or spin–orbit coupling, but for the values that name the coupling", "program": "dft", "known_error": "In our tests on 44 magnetic insulators of 3d metals, HSE06 missed the measured gap, mostly an edge of absorption, by 0.7 eV on average, and was usually too wide."}, "notes": ["Whether the gap is direct is judged in the zone of the magnetic cell, which is twice as large as the crystal's primitive cell and folds its bands.", "HSE06 can hold up moments and open a false gap in a compound that is really a metal, as many with one d electron or a mixed valence are.", "That is with the moments along c, and is only an estimate, since a magnet's band edges may be other states in the two methods.", "The remaining notes are on the crystal's structure and ground state.", "r²SCAN can choose the wrong magnetic order, or give one to a crystal that really has none."], "values": {"band_gap_eV": 1.15, "gap_type": "indirect", "least_direct_gap_eV": 1.47, "band_gap_with_spin_orbit_eV": 1.13}, "structure": {"cell": {"a": 5.306, "c": 5.357}, "sites": [["Fe", "1a", 0, 0, 0], ["Ac", "1d", "1/3", "2/3", 0.5], ["I", "1e", "2/3", "1/3", 0], ["O", "6l", 0.3436, 0.0474, 0.7939]], "relaxed_in": "r²SCAN", "starting_structure": "a calculated one from the Alexandria database"}, "ground_state": {"method": "r²SCAN", "program": "dft", "energy_above_hull_meV_per_atom": 65, "band_gap_eV": 0.53, "band_gap_with_spin_orbit_eV": 0.51, "magnetic_order": "antiferromagnetic"}, "notes_on_the_results": {"notes": ["The gap with spin–orbit coupling is HSE06's, less the 0.02 eV that the coupling takes from the gap in r²SCAN on this structure."]}, "run_times": {"this_property": ["HSE06 single point with band energies (18 atoms, 32 k-points, bands at 2 k-points, spin-polarised): 86 s on 32 vCPUs (Intel Xeon)."]}}